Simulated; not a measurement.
{"formula": "DyMoO4Cl", "space_group": "C2/m", "property": "barrier to an ion's migration", "of": {"ion": "Cl", "charge": -1, "mechanism": "vacancy", "path": "the easiest"}, "method": {"name": "HSE06 in a supercell, on paths from nudged elastic bands in the learned potential PET-OMat", "program": "Our DFT code, with UPET 0.3.1 and ASE 3.30 for the paths", "known_error": "In our tests on 21 barriers of charged defects in insulators, nearly all of them vacancies, HSE06 missed the measured one by 0.16 eV on average and was too low in 17, where r²SCAN missed by 0.13 eV."}, "notes": ["The barrier is the least energy, above the lowest form of one isolated vacancy, at which the hops that were found join into an endless path. The energy to make the vacancy, its binding to other defects, and zero-point motion are left out.", "The potential's own figures come from structures that the learned potential PET-OMat relaxed and DFT didn't. The potential was trained on PBE, and has no notion of charge.", "HSE06 samples the supercell's whole zone with one special k-point.", "The search follows a limited number of forms and hops, and can miss a lower path.", "Fixed settings of the search for hops, unless a run says otherwise: BFGS relaxes the defect's forms to 0.015 eV/Å or for 150 steps, whichever comes first. Each hop is first relaxed halfway along, in up to 5 of the roomiest ways past the atoms in between. Only hops that may bear on a barrier, and a few more, get a band, by one of those ways. Another way gets one only if its middle lies below that band's top, so a lower way can be missed. A band starts with 5 to 9 images between its ends, and has springs of 1 eV/Å² and the improved tangent. FIRE moves it to 0.3 eV/Å or for 25 steps, and then, with its top image climbing and looser limits for the others, to 0.04 eV/Å or for 80 steps. A band that passes a resting place is split there. A top image that hasn't settled is then moved on its own, by BFGS. A hop is given up if its ends relax to other places, if over 0.12 eV/Å is left on its top image, or if an atom jumps over 2.2 Å between images. In a larger cell BFGS relaxes each form and saddle to 0.01 eV/Å or for 110 steps, with a saddle kept from moving along its unstable mode, or along its band if none is found. It counts as lost there if its fastest atom's distance to one of its 4 nearest neighbours changes by over 0.3 Å. Any band still running 120 minutes into the search is stopped, and so is any relaxation at 180 minutes.", "Fixed settings of the denser bands in PET-OMat: up to 12 hops that still have no saddle, and may decide the easiest path or the barrier that was asked for, get such bands from two starts, and keep the lower. Those have 7 to 35 images between their ends, whatever number the run has set, and springs of 5 eV/Å². FIRE moves them whole for up to 250 steps, and only then do their top images climb, by BFGS. They are given up 220 minutes into the search, and in this potential the search's other two limits on time are 180 minutes longer than usual.", "Fixed settings of DFT's correction of a hop: it takes up to 10 quasi-Newton steps, which start from the potential's force constants and move no atom over 0.2 Å. They end once the next is predicted to change the energy by under 0.02 eV, or 0.06 after the last that is allowed, and that change is added. A saddle whose first forces reach 0.15 eV/Å (rms) is also tested by a step off it, if any step is left. HSE06 takes its own such steps after the semilocal functional's, from that one's geometry and force constants wherever it has settled the cell.", "The remaining notes are on the crystal's structure and ground state.", "Dy is calculated as trivalent, with its 4f electrons held in the core, so their moment and levels are left out. Its PAW file is pslibrary's, regenerated with an added f projector that was set by agreement with VASP.", "The gap in r²SCAN is usually too narrow, but the 4f levels that are left out, above all Pr's and Tb's, can really lie inside a wide gap, and make the real one narrower still."], "caution": "Some of these results are doubtful; see the notes after them.", "values": {"barrier_eV": 1.14, "path_crosses_the_crystal": "along c", "hops_calculated_in_DFT": [{"between": "two Cl sites", "length_Å": 3.54, "direction": "along c", "saddle_above_the_lowest_form_eV": 1.14}], "neighbours_of_the_moving_ion": {"at_the_limiting_saddle": "1 Mo at 2.76 Å and 3 O at 2.88 to 3.08 Å", "nearest_other_atom_there": "O at 3.40 Å", "nearest_Mo_there_had_they_not_moved": "2.96 Å", "nearest_Mo_when_it_is_on_its_lattice_site": "4 at 3.68 to 4.27 Å"}, "by_the_learned_potential_alone": {"barrier_without_size_correction_eV": 1.07, "energies_along_the_limiting_hop_without_size_correction_eV": [0.0, 0.28, 0.73, 0.99, 1.07, 0.95, 0.64, 0.2, 0.0], "limiting_hop_bows_by_Å": 0.7}}, "structure": {"cell": {"a": 10.223, "b": 7.224, "c": 6.82, "beta": 107.25}, "sites": [["Dy", "4i", 0.2229, 0, 0.1105], ["Mo", "4i", 0.3625, 0, 0.7315], ["O", "4i", 0.2953, 0, 0.4654], ["O", "4i", 0.4584, 0, 0.2007], ["O", "8j", 0.1997, 0.3106, 0.1529], ["Cl", "4i", 0.0092, 0, 0.7636]], "relaxed_in": "r²SCAN", "starting_structure": "a calculated one from the Materials Project"}, "ground_state": {"method": "r²SCAN", "program": "our DFT code", "energy_above_hull_meV_per_atom": 0, "magnetic_order_without_4f_moments": "none"}, "notes_on_the_results": {"notes": ["The supercell has 56 atoms and repeats every 9.9 Å, with the crystal's lattice held. The vacancy is made by removing Cl⁻, against a uniform background charge, so no polaron goes with it. The lattice is r²SCAN's, and HSE06's own could give another barrier. The potential has no notion of charge, so its own energies may be those of another charge.", "The path also needs 1 other kind of hop, with a lower saddle, which this calculation left to the potential.", "The barrier isn't corrected for the strain between the defect and its periodic copies, which is often worth 0.1 eV. The potential's correction, from a cell of 280 atoms (16.1 Å), wasn't applied, since its energies shift there against each other by up to 0.14 eV, which for an anion's vacancy may come from a change of its charge in the potential, and not from strain.", "For comparison, r²SCAN by our DFT code puts the limiting saddle 1.15 eV above the same form of the vacancy, in the same supercell, where HSE06 has 1.14.", "On the vacancy as r²SCAN had relaxed it, HSE06 found forces of 0.51 eV/Å (rms), and took 1 step, which moved atoms by up to 0.06 Å. On the saddle as r²SCAN had relaxed it, HSE06 found forces of 0.50 eV/Å (rms), and took 2 steps, which moved atoms by up to 0.12 Å.", "Of 4 candidate hops, the potential has a finished band for each. With no correction for the cell's size, it has the limiting hop's top at 1.07 eV. The lowest hops that this calculation left to the potential are one of 3.29 Å in the ac plane, with its top at 0.11 eV; one of 6.19 Å along ⟨111⟩, at 1.91 eV; one of 6.26 Å along ⟨110⟩, at 2.50 eV.", "HSE06's barrier was sought only for the easiest path. In the semilocal functional, the easiest path takes 1.15 eV, and joining hops into one network in all three directions takes 1.93 eV, by a calculation that rests partly on structures which only the potential relaxed. The search tries no hop longer than 6.3 Å, and the 1.93 eV hop is nearly that long, so it may have missed a lower path.", "To the potential this lattice is squeezed, with a mean pressure of 1.9 GPa, which can shift its own values. PET-OMat learned the oxides and fluorides of Mo with a Hubbard U.", "In the supercell the potential has 1.07 eV for the saddle that limits its own easiest path, and on the same structures, with no atom moved, a second potential, MACE-MPA-0, has 1.06 eV."]}, "run_times": {"this_property": ["Our DFT code, HSE06 single point, 7 runs: from 33 s (14 atoms, 3×3×3 k-mesh) to 97 s (55 atoms, 1 k-point, charged cell) on 16 vCPUs (AMD EPYC), summing to 8.5 min.", "Our DFT code, r²SCAN single point, 6 runs: from 6 s (14 atoms, 3×3×3 k-mesh) to 22 s (55 atoms, 1 k-point, charged cell) on 4 vCPUs (AMD EPYC), summing to 1.7 min.", "The learned potential PET-OMat, relaxations and nudged elastic bands for a vacancy's hops, then single points of the smaller cell in MACE-MPA-0 (55 atoms, at least 4 paths, minima and saddles relaxed again with 279 atoms): 12 min on 16 vCPUs (AMD EPYC).", "The learned potential PET-OMat, finite-difference Hessian to precondition DFT's steps, 2 runs (55 atoms): 31 to 33 s each on 4 vCPUs (Intel Xeon).", "Together these used 5.6 vCPU-hours."]}}